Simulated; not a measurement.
{"formula": "Ba3AsP", "space_group": "P2_1/c", "property": "electric field gradients and quadrupole couplings", "method": {"name": "r²SCAN+rVV10", "program": "dft", "known_error": "In our tests on 74 crystals, 83 quadrupole couplings of various elements lay typically 10% from the measured ones, and within 25% four times in five, though small ones can be far off."}, "notes": ["The gradients are for atoms at rest. Vzz is the tensor's principal value of largest size. A coupling is the size of eQVzz/h, for the isotope's tabulated quadrupole moment Q (Stone, IAEA, INDC(NDS)-0833, 2021). A site's number counts its element's sites in the structure's order."], "caution": "Some of these results are doubtful; see the notes after them.", "structure": {"cell": {"a": 9.278, "b": 8.899, "c": 9.068, "beta": 97.44}, "sites": [["Ba", "4e", 0.0706, 0.015, 0.231], ["Ba", "4e", 0.2888, 0.108, 0.5882], ["Ba", "4e", 0.3821, 0.6852, 0.5112], ["As", "4e", 0.0551, 0.7231, 0.0117], ["P", "4e", 0.4216, 0.0841, 0.2653]], "relaxed_in": "r²SCAN+rVV10", "starting_structure": "a calculated one from the Alexandria database"}, "values": {"sites": {"Ba1": {"Vzz_1e21_V_per_m2": 13.6, "asymmetry": 0.46, "isotope": "137Ba", "quadrupole_coupling_size_MHz": 77.6, "highest_NQR_line_MHz": 40.1}, "Ba2": {"Vzz_1e21_V_per_m2": 12.6, "asymmetry": 0.86, "isotope": "137Ba", "quadrupole_coupling_size_MHz": 71.8, "highest_NQR_line_MHz": 40.1}, "Ba3": {"Vzz_1e21_V_per_m2": 7.73, "asymmetry": 0.23, "isotope": "137Ba", "quadrupole_coupling_size_MHz": 44.1, "highest_NQR_line_MHz": 22.3}, "As": {"Vzz_1e21_V_per_m2": 5.26, "asymmetry": 0.54, "Vzz_axis": "at 60° to its shortest bond (to Ba)", "isotope": "75As", "quadrupole_coupling_size_MHz": 39.5, "highest_NQR_line_MHz": 20.7}, "P": {"Vzz_1e21_V_per_m2": -1.07, "asymmetry": 0.43}}}, "ground_state": {"method": "r²SCAN+rVV10", "program": "dft", "energy_above_hull_meV_per_atom": 45, "magnetic_order": "none"}, "notes_on_the_results": {"notes": ["By Löwdin's projections, As's p orbital along the axis of Vzz holds 1.31 electrons, and the two across it 1.35 each on average. These counts move charge from anions to cations, so they compare only between sites with like neighbours, and to about 0.03 electron. In our tests an imbalance of under 0.2 electron followed the gradient poorly.", "Where the asymmetry is near 1, Vzz's sign and axis say little.", "The remaining notes are on the crystal's structure and ground state.", "At its size, the gap in r²SCAN+rVV10 is typically 20 to 40% too narrow, by our tests, and can be under half the real one."]}, "run_times": {"this_property": ["r²SCAN+rVV10 single point with electric field gradients (20 atoms, 54 k-points): 19 s on 16 vCPUs (AMD EPYC).", "r²SCAN+rVV10 single point (20 atoms, 54 k-points): 43 s on 16 vCPUs (AMD EPYC).", "Together these used 17 vCPU-minutes."]}}